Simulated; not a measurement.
{"formula": "La5Au", "space_group": "Cm", "property": "orbital make-up of the electronic states", "method": {"name": "r²SCAN, with Löwdin's projections of the states", "program": "our DFT code", "known_error": "In our tests on 61 crystals, our DFT code and VASP agreed within 0.05 eV on a centre and 1 point on a share nine times in ten, but another choice of orbitals often changes a share by 10 to 60% of itself, and typically moves a centre by 0.1 eV, or by 0.3 for an early metal's d and 0.7 for a metal's p."}, "notes": ["Our DFT code projects the states on free atoms' orbitals, made orthogonal by Löwdin's method, and our own script averages over energy, so counts and shares are approximate.", "A shell's centre is the mean energy of the middle 80% of its filled states, over all its element's atoms, and its marks are the means around their 10% and 90% points. Its count includes its share of the bonds, so a formally empty shell has one too.", "Energies are from the Fermi level, and states are counted down to −12 eV, or −17 for La 5d. A shell may have gaps between its marks, so its centre is a mean and needn't be a level. Weight in a distant band can pull a mark far out, and the centre too.", "Densities of states are of both spins, and are converged to about 5%, except beside narrow peaks and in dips. Those at the Fermi level are averaged over about 0.1 eV, so beside a steep edge they take in its tail.", "The rest of the states lies in shells that aren't named, such as most elements' outer s, or in no orbital, as between the atoms. Most metals' empty p shells aren't projected on, so their neighbours' counts and shares take in part of that weight.", "The d shell of La is wide enough to take in part of the neighbours' states, so its weight in the filled states and at the Fermi level can be too high.", "The f shell of La is empty in the free atom, so its count is mixed in from other states, and its weight in the filled states and at the Fermi level depends much on the projection.", "These states are calculated without spin–orbit coupling, which would split Au 5d."], "caution": "The crystal's structure or ground state is in some doubt; see the notes after the results.", "values": {"filled_shells": {"La 5d": {"electrons_per_atom": 2.3, "centre_eV": -0.95, "lower_mark_eV": -3.0, "upper_mark_eV": -0.2}, "La 4f": {"electrons_per_atom": 0.1, "centre_eV": -0.78, "lower_mark_eV": -3.5, "upper_mark_eV": -0.1}, "Au 5d": {"electrons_per_atom": 9.5, "centre_eV": -4.84, "lower_mark_eV": -5.0, "upper_mark_eV": -4.6}}, "states_at_the_fermi_level_per_eV_per_atom": 1.05, "mean_states_per_eV_per_atom_in_ranges_from_the_fermi_level": {"−1.5 to 0 eV": 1.28, "−0.3 to 0 eV": 1.03, "0 to 0.3 eV": 1.05, "0 to 1.5 eV": 1.56}, "shares_at_the_fermi_level_percent": {"La 5d": 78, "La 4f": 8, "Au 5d": 1, "the rest": 12}, "states_at_the_fermi_level_per_eV_per_atom_of_its_element": {"La 5d": 0.99, "La 4f": 0.11, "Au 5d": 0.088}}, "structure": {"cell": {"a": 12.888, "b": 3.834, "c": 8.996, "beta": 110.59}, "sites": [["La", "2a", 0, 0, 0], ["La", "2a", 0.0235, 0, 0.4158], ["La", "2a", 0.2918, 0, 0.1494], ["La", "2a", 0.3436, 0, 0.6104], ["La", "2a", 0.6589, 0, 0.7766], ["Au", "2a", 0.6927, 0, 0.3394]], "relaxed_in": "r²SCAN", "starting_structure": "a calculated one from the Alexandria database"}, "ground_state": {"method": "r²SCAN", "program": "our DFT code", "energy_above_hull_meV_per_atom": 42, "magnetic_order": "ferromagnetic"}, "notes_on_the_results": {"notes": ["Within 1.5 eV of the Fermi level the density of states, per eV and atom and averaged over about 0.1 eV, is highest (2.67) at the upper end of that range. Within 1.5 eV of the Fermi level it is lowest (0.98) at −0.15 eV.", "The remaining notes are on the crystal's structure and ground state.", "Another structure of this formula, one from Alexandria in space group P4/mmm, lies 28 meV per atom below the crystal.", "DFT often gives a metal weak moments that the real one lacks, so this one's may not be real."]}, "run_times": {"this_property": ["Our DFT code, r²SCAN single point with density of states, 2 runs (6 atoms, 500 k-points, 2,592-point k-mesh for the density of states, spin-polarised): 4.3 to 5.2 min each on 16 vCPUs (AMD EPYC)."]}}